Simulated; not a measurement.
{"formula": "FrCuS", "space_group": "Cmcm", "property": "refractive index and optical absorption", "method": {"name": "r²SCAN+rVV10 by independent particles, moved to HSE06's gap, without excitons, local fields, phonons or spin–orbit coupling", "program": "dft", "known_error": "In our tests on 54 crystals with direct gaps over 1.2 eV, it missed the refractive index measured below the gap by 3% on average, while Abbe numbers were about a quarter too high, and absorption near the edge was often only half the measured."}, "notes": ["The onsets share the error of HSE06's gap. In our tests on 80 compounds of Cu or Ag, HSE06 missed the measured gap by 0.35 eV on average, and was usually too narrow.", "The remaining notes are on the crystal's structure and ground state.", "Nearly all the compounds of Fr from which the hull is built are copies of like elements' compounds, so a missing competing phase is likelier than usual.", "r²SCAN+rVV10 puts Cu's and Ag's filled d levels too high, so such a compound's gap is typically 0.6 to 1.1 eV too narrow, and can close."], "structure": {"cell": {"a": 5.359, "b": 14.984, "c": 5.078}, "sites": [["Fr", "4c", 0, 0.3522, 0.25], ["Cu", "4a", 0, 0, 0], ["S", "4c", 0, 0.1152, 0.25]], "relaxed_in": "r²SCAN+rVV10", "starting_structure": "a guess, made by putting other elements into another crystal's structure, with its cell estimated from like compounds, by learned potentials and a fit to DFT's volumes"}, "values": {"refractive_index_at_long_wavelengths": 2.04, "electronic_permittivity": 4.15, "refractive_index_at_589_nm": 2.18, "refractive_index_at_589_nm_by_polarisation": {"along a": 1.93, "along b": 2.11, "along c": 2.47}, "birefringence_at_long_wavelengths": 0.327, "birefringence_at_589_nm": 0.545, "abbe_number": null, "onset_of_direct_absorption_at_1_per_μm_eV": 2.6, "onset_above_band_gap_eV": 0.0, "onset_of_direct_absorption_at_10_per_μm_eV": 2.93, "direct_absorption_at_589_nm_per_μm": 0, "efficiency_of_an_ideal_solar_cell_0.5_μm_thick_by_direct_absorption_percent": 10.6}, "ground_state": {"method": "r²SCAN+rVV10", "program": "dft", "energy_above_hull_meV_per_atom": 0, "magnetic_order": "none"}, "notes_on_the_results": {"notes": ["Every transition is moved up by 0.92 eV, which makes the least direct gap 2.60 eV, as in HSE06. That is also its band gap.", "The transition across r²SCAN+rVV10's least direct gap, at Γ, is allowed: its Kane energy 2|p|²/m is 2.61 eV, as a mean over polarisations (0.00 along a, 0.00 along b and 7.8 along c).", "Some polarisation reaches 1 per μm at 2.60 eV, and at 3.94 eV all of them do, a spread of 1.34 eV. By axis, it is first reached at 3.65 eV along a, 3.94 eV along b and 2.60 eV along c.", "Up to 10 eV, the mean ε₂, smoothed by 0.1 eV, has peaks of 2.6 at 3.4 eV and 4.9 at 5.3 eV.", "The mean index rises by 0.2374 from 656 to 486 nm, for an Abbe number of 5.0, which doesn't count, since the crystal absorbs at or near those wavelengths.", "Sunlight (AM1.5G) offers 5.1 mA/cm² above the band gap of 2.60 eV, of which a film 500 nm thick on a mirror, with no reflection at its front, absorbs 5.0. With only the radiative loss of a perfect absorber with that gap, a film's efficiency would be 10.6%."]}, "run_times": {"this_property": ["HSE06 single point with band energies (6 atoms, 75 k-points, bands at 2 k-points): 37 s on 16 vCPUs (Intel Xeon).", "r²SCAN+rVV10 single point with independent-particle optics, 2 runs (6 atoms, 120 k-points): 67 s (1 k-point for the optics, 13 empty bands) and 11 min (36 empty bands, k·p interpolation between the k-points) on 4 vCPUs (Intel Xeon).", "Together these used 58 vCPU-minutes."]}}